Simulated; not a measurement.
{"formula": "Ca2CdTeO6", "space_group": "P2_1/c", "property": "lattice thermal conductivity", "of": {"temperature_K": 600}, "method": {"name": "the phonons' Boltzmann equation with three-phonon, four-phonon and isotope scattering, and wave-like tunnelling between branches, on forces from r²SCAN", "program": "The DFT code, phono3py 4.13 and FourPhonon 1.3, with our own scripts for the force constants", "known_error": "In our tests near 300 K, some in PBEsol, crystals that were too anharmonic for this method or had imaginary modes came out at 0.3 to 4 times the measured value."}, "notes": ["The crystal is taken as perfectly ordered, and any mixing of its elements on one kind of site, as in a solid solution, would usually lower the conductivity, and greatly if their masses differ widely.", "An element's sites are numbered in the order in which the structure lists them.", "Wavevectors q are in the reciprocal axes of the conventional cell.", "The values leave out spin–orbit coupling.", "The remaining notes are on the crystal's structure and ground state.", "The gap in r²SCAN is typically 20 to 30% too narrow, by our tests."], "caution": "Some of these results are doubtful; see the notes after them.", "values": {"conductivity_W_per_m_K": null}, "structure": {"cell": {"a": 5.541, "b": 5.798, "c": 9.644, "beta": 124.38}, "sites": [["Ca", "4e", 0.2279, 0.058, 0.7452], ["Cd", "2a", 0, 0, 0], ["Te", "2d", 0.5, 0, 0.5], ["O", "4e", 0.1656, 0.1772, 0.4503], ["O", "4e", 0.2608, 0.7247, 0.4296], ["O", "4e", 0.3885, 0.0547, 0.2733]], "relaxed_in": "r²SCAN", "starting_structure": "a calculated one from the Open Quantum Materials Database"}, "ground_state": {"method": "r²SCAN", "program": "dft", "energy_above_hull_meV_per_atom": 0, "magnetic_order": "none"}, "notes_on_the_results": {"notes": ["The conductivity isn't settled, since at 600 K the calculated widths of its phonons are on average 8.9% of their frequencies, and we trust this perturbation theory only up to 8%. Without four-phonon scattering, whose calculated rates are unsure once they are so high, the mean width would be 5.7%. The fitted force constants give no imaginary phonon.", "The solution itself came to 1.52 W/(m K), as a mean over directions. That and the figures below may be far off, and count as no values. In our tests, crystals that were too anharmonic mostly came out at 0.4 to 0.9 times their measured conductivities, but CuI at 4 times. The force constants were fitted to the forces in 70 randomly displaced supercells, with Born charges found by perturbation theory with r²SCAN.", "By direction, the solution came to 1.49 W/(m K) along a, 1.56 along b and 1.48 along c, and its principal values are 1.47, 1.54 and 1.56. The lowest lies 22° from c.", "The heat capacity is 3.03 MJ/(m³ K). In displacements as large as classical thermal motion's, the cubic forces are 22% of the harmonic ones. The strongest bonds set that figure, which says little of a loosely held atom. Over all the modes, most of which carry little heat, the phonons' widths are on average 8.9% of their frequencies, and would be 5.7% without four-phonon scattering. Four-phonon collisions make 26% of the scattering of those that carry the heat.", "Half of the heat is carried by phonons below 58 cm⁻¹, and nine tenths below 405, in a spectrum that reaches 726 and whose widest gap runs from 512 to 551. Half is carried by free paths of over 6.9 nm, in modes that hold 0.48% of the heat capacity. Half is carried by phonons that are faster than 3.0 km/s, and half by those that live longer than 2.0 ps. These medians follow whichever modes still carry the heat, so more scattering can raise them.", "By frequency, in steps of 100 cm⁻¹ from zero, the shares of the heat are 71, 12, 5, 2, 3 and 2%, with 5% above 600. By branch, counted from the lowest at each wavevector, the first 6 carry 19, 24, 24, 2, 2 and 2%, and the other 54 together 27%.", "These are the 8 modes with the largest shares of the heat on this mesh of 315 wavevectors, each with its number of equivalent wavevectors, its frequency, speed and lifetime, and their joint share: branch 3 at q = (0, 1/7, 0), ×2, 54 cm⁻¹, 6.3 km/s, 5.0 ps, 4.8%; branch 3 at q = (1/9, 0, −1/5), ×2, 47 cm⁻¹, 5.9 km/s, 5.9 ps, 4.1%; branch 3 at q = (1/9, 0, 0), ×2, 50 cm⁻¹, 6.0 km/s, 4.4 ps, 3.4%; branch 3 at q = (0, 0, 1/5), ×2, 49 cm⁻¹, 5.8 km/s, 4.2 ps, 3.1%; branch 2 at q = (0, 1/7, 0), ×2, 30 cm⁻¹, 3.5 km/s, 9.3 ps, 2.8%; branch 3 at q = (0, 1/7, 1/5), ×4, 73 cm⁻¹, 5.6 km/s, 2.1 ps, 2.6%; branch 2 at q = (1/9, 1/7, 0), ×4, 40 cm⁻¹, 3.4 km/s, 5.3 ps, 2.3%; branch 2 at q = (0, 0, 1/5), ×2, 30 cm⁻¹, 3.5 km/s, 8.1 ps, 2.1%. The modes nearest Γ also stand for the longer waves that the mesh misses, so their shares, and those of the lowest frequencies, depend on the mesh. The four-phonon rates are sampled at random, so the lifetime and share of a mode that is scattered mostly that way can be far off.", "It would be 25% higher without four-phonon scattering, the same with one isotope of each element, and the same by relaxation times. Tunnelling between modes gives 45% of it, or 0.68 W/(m K), which is left out of the shares of the heat above. Our own correction for the longest sound waves, which phono3py's mesh samples poorly, gives 10% of the conductivity. In grains of 100 nm, whose walls scatter every phonon, it is 1.42 W/(m K), or 93% as much. That includes 0.68 W/(m K) of tunnelling, which was calculated again with the walls' scattering added to the modes' widths. Of the heat in those grains, tunnelling aside, half is carried below 64 cm⁻¹ and nine tenths below 438, and the lowest three branches carry 63%. With tunnelling, the conductivity within such a grain is 1.39 W/(m K) along a, 1.45 along b and 1.38 along c. Tunnelling isn't calculated again for the mean values without four-phonon scattering and with one isotope of each element, but is held at 0.68 W/(m K).", "By the fitted force constants, the lowest optical mode at Γ is 88 cm⁻¹, with 42% of its kinetic energy on Te, 33% on O (18% on O1 and 10% on O2) and 18% on Ca; and the lowest mode of the waves that double the cell, at q = (1/2, 0, 0), is 48 cm⁻¹, with 46% of its kinetic energy on Cd, 37% on O (16% on O1 and 11% on O3) and 17% on Ca. A mode can be low because its atoms are heavy, so these shares needn't show which atom is held most loosely.", "At 600 K its phonons are strongly damped. Heat then also shifts their frequencies, which is left out, and can change the value by a third or more.", "A separate calculation of its harmonic spectrum, by frozen waves, found no imaginary mode at its own wavevectors."]}, "run_times": {"this_property": ["Drawing of randomly displaced supercells: 3 s on 4 vCPUs (AMD EPYC).", "r²SCAN single point, 74 runs: from 6 s (80 atoms, 4 k-points) to 23 s (100 atoms, 2×2×2 k-mesh) on 16 vCPUs, summing to 16 min.", "r²SCAN DFPT permittivity and Born charges with their ground state (20 atoms, 60 k-points, further k-points of its own for the field's response): 26 s on 16 vCPUs (AMD EPYC).", "phono3py and FourPhonon, phonon Boltzmann transport with three-phonon scattering and randomly sampled four-phonon processes, after a fit of force constants to given forces (20 atoms, 315 three-phonon q-points): 6.0 min on 16 vCPUs (Intel Xeon).", "Together these used 6.0 vCPU-hours."]}}